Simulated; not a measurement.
{"formula": "Ba5Nb5O14", "space_group": "P2/m", "property": "Bader charges", "method": {"name": "r²SCAN, with Bader's analysis of the density", "program": "our DFT code", "known_error": "In our tests on over 100 crystals, our DFT code's and VASP's mean charges of an element differed by 0.01 e in the median, and by about 0.3 e at most, in perchlorates, where our DFT code's match a calculation with all the electrons."}, "notes": ["Sites are numbered by element in the order of the structure's list, and are given only where an element's atoms differ by 0.05 e or more.", "A Bader charge is not an oxidation state: in a salt it's usually smaller, and in an alloy it also counts how the atoms share the space.", "Our own script averages the atoms' charges, and gives any maximum of the density on a bond between two like atoms of a non-metal or metalloid to those atoms.", "Electrons between the atoms, as in an electride, count as an atom's unless the density has a maximum there.", "The remaining notes are on the crystal's structure and ground state.", "Without a U, r²SCAN can turn an insulating oxide or halide with moments into a metal.", "r²SCAN can give a metal moments that are too large, or that the real one lacks, and can choose the wrong order."], "caution": "The crystal's structure or ground state is in some doubt; see the notes after the results.", "values": {"mean_charges_e": {"Ba": 1.51, "Nb": 2.24, "O": -1.34}, "charges_of_unlike_sites_e": {"Ba1": 1.56, "Ba2": 1.44, "Ba3": 1.56, "Nb1": 2.47, "Nb2": 1.91, "Nb3": 2.46}, "mean_basin_volumes_Å3": {"Ba": 21.7, "Nb": 11.9, "O": 12.6}}, "structure": {"cell": {"a": 9.163, "b": 4.093, "c": 9.176, "beta": 90.1}, "sites": [["Ba", "1a", 0, 0, 0], ["Ba", "2m", 0.2003, 0, 0.6001], ["Ba", "2m", 0.3993, 0, 0.2006], ["Nb", "1h", 0.5, 0.5, 0.5], ["Nb", "2n", 0.0994, 0.5, 0.3003], ["Nb", "2n", 0.3012, 0.5, 0.9], ["O", "1e", 0.5, 0.5, 0], ["O", "1g", 0.5, 0, 0.5], ["O", "2m", 0.0975, 0, 0.3041], ["O", "2m", 0.3005, 0, 0.8998], ["O", "2n", 0.1006, 0.5, 0.796], ["O", "2n", 0.1992, 0.5, 0.0975], ["O", "2n", 0.2969, 0.5, 0.4028], ["O", "2n", 0.4053, 0.5, 0.7018]], "relaxed_in": "r²SCAN", "starting_structure": "a calculated one from the Alexandria database"}, "ground_state": {"method": "r²SCAN", "program": "our DFT code", "energy_above_hull_meV_per_atom": 69, "magnetic_order": "ferromagnetic", "kind_of_order_is_decided_in_this_method": false}, "notes_on_the_results": {"notes": ["The remaining notes are on the crystal's structure and ground state.", "The magnetic order is undecided, since the lowest states are too close to rank with confidence."]}, "run_times": {"this_property": ["Our DFT code, r²SCAN single point with Bader charges (24 atoms, 252 k-points, spin-polarised): 2.0 min on 16 vCPUs (AMD EPYC)."]}}